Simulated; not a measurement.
{"formula": "Mn4Al11", "space_group": "P-1", "property": "surface energy and work function", "of": {"face": "(1 0 0)", "terminations": ["Al, with Al at 0.33 Å and 2 Al at 0.77 Å beneath it as cut", "Al, with 2 Al at 0.45 Å beneath it as cut"]}, "method": {"name": "r²SCAN on a slab", "program": "dft", "known_error": "In our r²SCAN tests on four faces of Fe and Ni, work functions were 0.25 to 1.0 eV too low, and Fe's mean surface energy matched measurement; other magnets' are untested."}, "notes": ["The slab was started in the crystal's magnetic order, and no other was tried at the face.", "The surface stress is rough: in our test on one face of a metal, it went from 0.8 to 1.9 N/m with the mesh and the thickness.", "The moments are sizes, for each element's outermost atoms, however deep those lie. Each is within a sphere whose radius is about 0.4 of its atom's shortest bond, so a change in that bond at the face changes the value by that alone.", "The cut breaks 37.0 Al–Al (2.62 to 3.16 Å) and 16.2 Mn–Al (2.42 to 2.71 Å) bonds per nm², for the two new faces together.", "The slab's two sides differ, so its energy and stress are their means, and any pair of numbers is in the order of the terminations.", "The slab is bare and stoichiometric. A learned potential (PET-OMat) chose its cut and starting positions, from which r²SCAN relaxed it, with its middle held. A reconstruction may have been missed, and no other thickness was tried.", "The remaining notes are on the crystal's structure and ground state.", "r²SCAN can give a metal moments that are too large, or that the real one lacks, and can choose the wrong order."], "caution": "Some of these results are doubtful; see the notes after them.", "structure": {"cell": {"a": 5.006, "b": 5.099, "c": 8.804, "alpha": 74.71, "beta": 87.98, "gamma": 79.9}, "sites": [["Mn", "2i", 0.3235, 0.8636, 0.5968], ["Mn", "2i", 0.3372, 0.6108, 0.1287], ["Al", "1a", 0, 0, 0], ["Al", "2i", 0.0659, 0.8442, 0.3179], ["Al", "2i", 0.154, 0.541, 0.8735], ["Al", "2i", 0.1602, 0.3003, 0.3778], ["Al", "2i", 0.4142, 0.3419, 0.6314], ["Al", "2i", 0.4764, 0.1054, 0.1274]], "relaxed_in": "r²SCAN", "starting_structure": "a measured one from the Crystallography Open Database", "slab": {"atoms": 45, "thickness_A": 14.8, "surface_cell": {"a": 5.1, "b": 8.8, "gamma": 74.7}}}, "values": {"mean_surface_energy_J_per_m2": 1.54, "work_function_eV": [4.26, 4.35], "mean_tensile_surface_stress_averaged_over_directions_N_per_m": 0.4, "outer_atoms_move_out_from_slab_middle_A": [{"Al": -0.2}, {"Al": -0.03}], "moment_within_spheres_of_topmost_atoms_μB": [{"Mn": {"least": 3, "greatest": 3.33}}, {"Mn": {"least": 2.81, "greatest": 3.2}}], "their_moment_within_spheres_in_the_crystal_μB": [{"Mn": {"least": 1.67, "greatest": 2.62}}, {"Mn": {"least": 1.67, "greatest": 2.62}}]}, "ground_state": {"method": "r²SCAN", "program": "dft", "energy_above_hull_meV_per_atom": 9, "magnetic_order": "ferrimagnetic"}, "notes_on_the_results": {"notes": ["Relaxing moves Al atoms by up to 1.0 Å, so the values are of a face that has rearranged, and may no longer end as it was cut.", "Another cut of this face gives 1.52 J/m²."]}, "run_times": {"this_property": ["The learned potential PET-OMat, first guess at the structure, which DFT may not use (15 atoms): 10 s on 4 vCPUs (Intel Xeon).", "The learned potential PET-OMat, screening and relaxations of candidate slabs, 4 runs (at most 96 atoms): from 58 s (1 face) to 8.1 min (15 faces) on 16 vCPUs, summing to 13 min.", "r²SCAN relaxation in a fixed cell, 6 runs (spin-polarised, cell with vacuum): from 16 min (45 atoms, 40 k-points, 6 steps) to 48 min (90 atoms, 20 k-points, 10 steps) on 16 vCPUs, summing to 3.2 h.", "r²SCAN single point, 9 runs (spin-polarised): from 1.9 min (15 atoms, 1,078 k-points) to 22 min (45 atoms, 77 k-points, cell with vacuum) on 16 vCPUs, summing to 69 min.", "r²SCAN single point, 2 runs (90 atoms, 42 k-points, spin-polarised, cell with vacuum): 6.8 to 8.0 min each on 32 vCPUs (AMD EPYC).", "Together these used 81 vCPU-hours.", "These runs were for 6 cuts of its faces together."]}}